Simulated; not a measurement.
{"case": "O as an interstitial at the interface of NiSi(010) on Si(001)", "method": "The results below are calculated by density functional theory, and not measured. Each follows the name of its functional. The learned potential PET-MAD relaxed 289 starting structures. From its lowest, the roomiest holes and displacements of the best, r²SCAN in our DFT code (PAW, 500 eV, Gaussian smearing of 0.1 eV) relaxed 34 to 0.02 eV/Å on a shifted 3×3 k-mesh, and gave the listed sites' values on 6×6. The slab has a dipole correction. Its two ends are held, at the distance that PET-MAD's relaxation or else the clean cell gave, unless r²SCAN's stress across it was over 0.3 GPa and so reset that. HSE06, also in our DFT code, ran on the whole cell at r²SCAN's structures. Its value is its difference from r²SCAN on 4×4, added to r²SCAN's. Taking that on 3×3 instead moves the energies and shifts that are given by up to 0.01 eV. For 4 of HSE06's sites our DFT code warned that a state with a gap or unpaired electrons might lie lower, which wasn't pursued. Band edges are the bulk crystal's in the same functional, placed in the cell by the potential at its atoms. For the lower density, only each region's lowest site, and any undistorted rival of a distorted one, were relaxed again by r²SCAN in a wider cell, with spin where they had it and values on 3×3. The meshes leave a change of under about 0.03 eV between the densities unresolved. A site has spin only where a moment is given. Nothing has spin–orbit coupling.", "check_against_measurements": "This method failed its check against measurements: r²SCAN missed 14 segregation and partition energies at silicides and germanides by 0.46 eV (root mean square), against 0.28 eV for guessing zero, though nearly all of those rest on one study each and about half weren't at equilibrium. Its shifts at the lowest site missed 22 measured changes in the effective barrier, mostly at unknown densities of dopant, by 0.26 eV, against 0.29 eV for guessing no change, and had the right sign for only 11 of the 15 that were 0.1 eV or more. No measurement tested the segregation energy from the semiconductor's interior, which site is lowest, the barriers themselves, or any value in HSE06 or at the lower density.", "numerical_checks": "In 24 cases at contacts, r²SCAN single points in VASP came within 0.08 eV of our DFT code's for one segregation energy each and any shift, and a finer k-mesh moved those by up to 0.04 eV. A longer search found no lower site for that energy but for a form of Se in Si that only a dense sheet can take. A slab thinner by a fifth moved four dopants' energies at one contact by up to 0.07 eV from the semiconductor's interior and 0.13 eV from the metal's.", "limits": "This is one ordered interface at 0 K, with one dopant atom in each cell. It has no steps, dislocations, vacancies, clusters or second phases, which can dominate a real sample, and nothing tests whether so much of the dopant would dissolve.", "interface": "Calculated figures here are r²SCAN's, unless another method is named. NiSi (MnP type, space group Pnma, with a = 5.11, b = 3.35 and c = 5.57 Å before straining) is laid with its (010) face on Si(001), and its [0 0 1] direction along the semiconductor's [1 0 0]. The semiconductor has r²SCAN's own lattice, and the contact is strained to fit it, by −2.2% along that direction and +6.6% across it. This orientation was picked because it fits a small cell, and needn't be the one in which a real film grows. The Si ends in a plane of 4 Si. The next plane has 2 Si, and the one over it 4 Ni and 4 Si. At the interface, 2 Si lie off the contact's own sites, and are counted with it. The bonds from the semiconductor to the contact, up to 1.2 times the sum of the covalent radii, are 6 Si–Ni of 2.38 to 2.42 Å and 4 Si–Si of 2.37 to 2.39 Å. The slab has 29 Å of the semiconductor under 16 Å of the contact. The contact's far face is held on the strained crystal's sites, and is bare. Hydrogen closes every bond of the semiconductor's far face. The learned potential PET-MAD searched over where each crystal ends and how the two lie, with single atoms of Ni and Si added or removed, and r²SCAN relaxed 10 of its lowest structures. The lowest of those was taken. Short anneals with that potential then found no lower arrangement of the same atoms. The search may have missed a lower structure, and kept only abrupt ones, so any mixing or further reaction of the two crystals is left out. The structure wasn't compared with a measured one.", "definitions": "The segregation energy is that of the cell with O on the lowest site found at the interface, less that with it on the lowest found in one side's interior, both as an interstitial. It is negative where the dopant prefers the interface, which reaches from about 3.8 Å under the boundary to 4.1 Å over it. The boundary is the height at which Si, below, meets NiSi. The energies in sites count from that lowest site at the interface. Every cell is neutral and has one dopant, so in an interior too the dopants form a sheet. Its carriers can pass to the other side, 1 to 2 nm away, so that reference isn't a bulk crystal's at a set Fermi level. The shift is the doped cell's barrier for electrons less the clean cell's, from the electrostatic potential at the deep atoms of each side, so that it includes any band bending in the first 1 to 2 nm. The barrier for holes changes by as much the other way. A barrier lies between the Fermi level and a band edge of bulk Si, and is negative where the Fermi level is in that band. O was also tried in place of Ni or Si, with DFT only where the potential put that near the lowest. Sites that replace different atoms are compared at the chemical potentials that the crystals Si and NiSi set.", "warnings": ["Some of these results are doubtful; see the notes after them."], "dopant_density_in_1e14_per_cm2": 1.69, "segregation_energy_eV": {"from the interior of Si": {"r2SCAN": -0.45, "HSE06": -0.39}, "from the interior of NiSi": {"r2SCAN": -2.88, "HSE06": -3.12}}, "electron_barrier_shift_eV": {"r2SCAN": -0.03, "HSE06": -0.03}, "lowest_site_at_the_interface": {"relaxed_in": "r2SCAN", "place": "the interface", "sort": "as an interstitial", "height_over_the_boundary_A": -1.1, "neighbours": "2 Si at 1.63 Å"}, "partition_energy_eV": {"inside NiSi less inside Si": {"r2SCAN": 2.43, "HSE06": 2.73}}, "barriers_eV": {"r2SCAN": {"clean": {"for electrons": 0.51, "for holes": 0.27}, "doped": {"for electrons": 0.48, "for holes": 0.3}}, "HSE06": {"clean": {"for electrons": 0.69, "for holes": 0.46}, "doped": {"for electrons": 0.66, "for holes": 0.49}}}, "at_a_lower_density_in_r2SCAN": {"dopant_density_in_1e14_per_cm2": 0.84, "segregation_energy_eV": {"from the interior of Si": -0.42, "from the interior of NiSi": -2.91}, "electron_barrier_shift_eV": -0.01, "neighbours_at_the_interface": "2 Si at 1.63 Å"}, "over_all_sorts_of_site_in_r2SCAN": {"lowest_sort": {"at the interface": "as an interstitial", "inside Si": "as an interstitial", "inside NiSi": "in place of Ni"}, "segregation_energy_eV": {"from the interior of Si": -0.45, "from the interior of NiSi": -1.56}, "electron_barrier_shift_eV": -0.03}, "sites": [{"relaxed_in": "r2SCAN", "place": "the interior of Si", "sort": "as an interstitial", "height_over_the_boundary_A": -15.6, "neighbours": "2 Si at 1.62 to 1.63 Å", "counts_as_the_interface": false, "energy_eV": {"r2SCAN": 0.45, "HSE06": 0.39}}, {"relaxed_in": "r2SCAN", "place": "the interior of Si", "sort": "as an interstitial", "height_over_the_boundary_A": -14.2, "neighbours": "2 Si at 1.62 to 1.63 Å", "counts_as_the_interface": false, "energy_eV": {"r2SCAN": 0.45}}, {"relaxed_in": "r2SCAN", "place": "the interface", "sort": "as an interstitial", "height_over_the_boundary_A": -2.3, "neighbours": "2 Si at 1.63 Å", "counts_as_the_interface": true, "energy_eV": {"r2SCAN": 0.28}, "electron_barrier_shift_eV": {"r2SCAN": -0.02}}, {"relaxed_in": "r2SCAN", "place": "the interface", "sort": "as an interstitial", "height_over_the_boundary_A": -2.2, "neighbours": "2 Si at 1.63 Å", "counts_as_the_interface": true, "energy_eV": {"r2SCAN": 0.15}, "electron_barrier_shift_eV": {"r2SCAN": -0.03}}, {"relaxed_in": "r2SCAN", "place": "the interface", "sort": "as an interstitial", "height_over_the_boundary_A": -1.3, "neighbours": "2 Si at 1.63 to 1.64 Å", "counts_as_the_interface": true, "energy_eV": {"r2SCAN": 0.05, "HSE06": 0.04}, "electron_barrier_shift_eV": {"r2SCAN": 0.03, "HSE06": 0.04}}, {"relaxed_in": "r2SCAN", "place": "the interface", "sort": "as an interstitial", "height_over_the_boundary_A": -1.1, "neighbours": "2 Si at 1.63 Å", "counts_as_the_interface": true, "energy_eV": {"r2SCAN": 0.0, "HSE06": 0.0}, "electron_barrier_shift_eV": {"r2SCAN": -0.03, "HSE06": -0.03}}, {"relaxed_in": "r2SCAN", "place": "the interior of NiSi", "sort": "as an interstitial", "height_over_the_boundary_A": 7.0, "neighbours": "2 Si at 1.67 to 1.70 Å and 1 Ni at 1.89 Å", "counts_as_the_interface": false, "energy_eV": {"r2SCAN": 2.91}}, {"relaxed_in": "r2SCAN", "place": "the interior of NiSi", "sort": "as an interstitial", "height_over_the_boundary_A": 8.1, "neighbours": "1 Si at 1.64 Å and 3 Ni at 1.94 to 2.03 Å", "counts_as_the_interface": false, "energy_eV": {"r2SCAN": 2.88, "HSE06": 3.12}}, {"relaxed_in": "r2SCAN", "place": "the interior of NiSi", "sort": "in place of Ni", "height_over_the_boundary_A": 9.7, "neighbours": "3 Si at 1.74 to 1.78 Å", "replaces_atom": 133, "moved_off_that_site_A": 1.1, "counts_as_the_interface": false, "energy_eV": {"r2SCAN": 1.56}}], "change_in_an_electrons_potential_energy": {"about": "In r²SCAN, with the dopant on that lowest site: the median over the other atoms in slices of 4 Å, against the deep atoms of Si.", "height_over_the_boundary_A": [-29, -26, -22, -18, -14, -10, -6, -2, 2, 6, 10, 14, 16], "eV": [0.0, 0.0, 0.0, 0.0, 0.0, 0.0, -0.02, -0.04, 0.02, 0.03, 0.03, 0.03, 0.03]}, "structures": {"about": "Cartesian positions in Å, both relaxed in r²SCAN. The doped one has the lowest site at the interface, and began from PET-MAD's relaxed structure. Atoms count from 1.", "cell": [[7.6993, 0.0, 0.0], [0.0, 7.6993, 0.0], [0.0, 0.0, 59.3897]], "boundary_z": 36.74, "held_atoms": [1, 2, 9, 10, 17, 18, 25, 26, 33, 34, 35, 36, 37, 38, 39, 40, 147, 148, 149, 150, 151, 152, 153, 154, 171, 172, 173, 174, 175, 176, 177, 178], "clean": ["Si 3.556 3.858 7.799", "Si 3.904 5.784 9.083", "Si 5.825 1.932 10.444", "Si 5.786 3.856 11.804", "Si 0.011 0.006 13.166", "Si 0.012 1.930 14.528", "Si 1.937 5.778 15.891", "Si 1.935 0.003 17.253", "Si 3.557 0.009 7.796", "Si 3.905 1.933 9.083", "Si 5.825 5.782 10.444", "Si 5.786 0.007 11.805", "Si 0.011 3.855 13.166", "Si 0.012 5.779 14.528", "Si 1.937 1.929 15.890", "Si 1.935 3.853 17.253", "Si 7.407 3.858 7.796", "Si 0.055 5.782 9.083", "Si 1.975 1.932 10.444", "Si 1.937 3.856 11.805", "Si 3.861 0.006 13.166", "Si 3.862 1.930 14.528", "Si 5.786 5.778 15.890", "Si 5.784 0.003 17.253", "Si 7.406 0.008 7.799", "Si 0.055 1.934 9.083", "Si 1.975 5.782 10.444", "Si 1.936 0.007 11.805", "Si 3.861 3.855 13.166", "Si 3.862 5.780 14.528", "Si 5.786 1.929 15.891", "Si 5.784 3.853 17.253", "H 2.082 3.857 7.602", "H 4.118 3.859 6.424", "H 2.084 0.009 7.591", "H 4.127 0.008 6.425", "H 0.279 3.859 6.425", "H 5.935 3.858 7.588", "H 5.932 0.008 7.600", "H 0.270 0.008 6.425", "Si 3.859 3.852 18.615", "Si 3.857 5.776 19.977", "Si 5.782 1.925 21.340", "Si 5.781 3.850 22.701", "Si 0.006 -0.002 24.063", "Si 0.001 1.922 25.426", "Si 1.928 5.769 26.794", "Si 1.928 0.003 28.147", "Si 3.855 3.844 29.509", "Si 3.859 0.002 18.615", "Si 3.858 1.926 19.977", "Si 5.782 5.775 21.338", "Si 5.780 -0.001 22.702", "Si 0.005 3.848 24.064", "Si 0.007 5.772 25.425", "Si 1.929 1.922 26.781", "Si 1.926 3.838 28.152", "Si 3.848 -0.007 29.513", "Si 0.009 3.852 18.615", "Si 0.008 5.776 19.977", "Si 1.932 1.925 21.338", "Si 1.931 3.848 22.702", "Si 3.855 -0.002 24.064", "Si 3.857 1.923 25.425", "Si 5.779 5.772 26.781", "Si 5.776 7.688 28.152", "Si -0.002 3.842 29.513", "Si 0.010 0.002 18.615", "Si 0.008 1.926 19.977", "Si 1.932 5.774 21.340", "Si 1.931 0.001 22.701", "Si 3.856 3.848 24.063", "Si 3.851 5.772 25.426", "Si 5.778 1.919 26.794", "Si 5.778 3.852 28.147", "Si 0.005 -0.005 29.509", "Si 3.829 5.765 30.875", "Si 5.771 1.904 32.279", "Si 5.777 3.892 33.576", "Si 0.016 0.007 34.948", "Si 7.343 1.905 36.366", "Si 3.870 1.921 30.871", "Si 5.776 5.771 32.189", "Si 5.762 7.633 33.616", "Si 7.671 3.826 34.983", "Si 0.278 5.784 36.328", "Ni 5.711 1.511 38.063", "Ni 5.641 5.404 40.013", "Ni 7.067 2.993 39.952", "Ni 7.149 6.713 38.418", "Si 4.907 7.123 38.496", "Si 7.265 0.743 39.878", "Si 0.269 5.192 39.936", "Si 5.413 3.681 38.493", "Ni 5.702 1.501 41.604", "Ni 5.645 5.414 43.167", "Ni 7.077 2.988 43.218", "Ni 7.123 6.811 41.546", "Si 4.842 7.041 41.595", "Si 7.313 0.703 43.198", "Si 0.212 5.178 43.202", "Si 5.453 3.766 41.587", "Si 5.757 5.413 37.058", "Si 7.679 1.916 30.875", "Si 1.922 5.754 32.279", "Si 1.927 0.042 33.577", "Si 3.866 3.857 34.947", "Si 3.494 5.755 36.365", "Si 0.021 5.770 30.871", "Si 1.927 1.921 32.189", "Si 1.912 3.784 33.616", "Si 3.821 7.676 34.983", "Si 4.127 1.934 36.328", "Ni 1.861 5.361 38.063", "Ni 1.791 1.555 40.013", "Ni 3.217 6.843 39.952", "Ni 3.299 2.863 38.418", "Si 1.058 3.274 38.496", "Si 3.416 4.592 39.878", "Si 4.119 1.342 39.936", "Si 1.563 7.531 38.493", "Ni 1.852 5.351 41.604", "Ni 1.795 1.564 43.167", "Ni 3.227 6.838 43.218", "Ni 3.274 2.961 41.546", "Si 0.992 3.191 41.595", "Si 3.464 4.552 43.198", "Si 4.061 1.329 43.202", "Si 1.604 7.615 41.587", "Si 1.907 1.563 37.058", "Ni 1.836 5.368 44.813", "Ni 1.794 1.559 46.457", "Ni 3.224 6.838 46.417", "Ni 3.272 2.939 44.824", "Si 1.011 3.174 44.820", "Si 3.465 4.565 46.432", "Si 4.068 1.321 46.430", "Si 1.603 7.654 44.816", "Ni 1.843 5.353 48.039", "Ni 1.795 1.554 49.633", "Ni 3.222 6.834 49.646", "Ni 3.274 2.944 48.051", "Si 0.991 3.185 48.040", "Si 3.461 4.565 49.681", "Si 4.069 1.315 49.676", "Si 1.602 7.620 48.042", "Ni 1.846 5.352 51.273", "Ni 1.801 1.547 52.890", "Ni 3.231 6.826 52.890", "Ni 3.276 2.932 51.273", "Si 1.002 3.167 51.273", "Si 3.466 4.553 52.890", "Si 4.075 1.312 52.890", "Si 1.611 7.626 51.273", "Ni 5.685 1.518 44.813", "Ni 5.644 5.409 46.457", "Ni 7.074 2.988 46.417", "Ni 7.122 6.789 44.824", "Si 4.860 7.024 44.820", "Si 7.315 0.715 46.432", "Si 0.219 5.170 46.430", "Si 5.453 3.804 44.816", "Ni 5.693 1.503 48.039", "Ni 5.645 5.404 49.633", "Ni 7.072 2.984 49.646", "Ni 7.124 6.794 48.051", "Si 4.840 7.035 48.040", "Si 7.311 0.716 49.681", "Si 0.220 5.164 49.676", "Si 5.452 3.770 48.042", "Ni 5.695 1.502 51.273", "Ni 5.651 5.397 52.890", "Ni 7.080 2.977 52.890", "Ni 7.125 6.782 51.273", "Si 4.851 7.017 51.273", "Si 7.315 0.703 52.890", "Si 0.225 5.162 52.890", "Si 5.460 3.776 51.273"], "doped": ["Si 3.556 3.858 7.677", "Si 3.904 5.784 8.961", "Si 5.825 1.941 10.322", "Si 5.784 3.869 11.683", "Si 0.010 0.025 13.045", "Si 0.009 1.952 14.407", "Si 1.934 5.808 15.770", "Si 1.931 0.037 17.131", "Si 3.557 0.009 7.675", "Si 3.905 1.933 8.961", "Si 5.824 5.791 10.321", "Si 5.785 0.019 11.683", "Si 0.009 3.875 13.044", "Si 0.010 5.802 14.407", "Si 1.933 1.959 15.769", "Si 1.931 3.885 17.132", "Si 7.407 3.858 7.674", "Si 0.055 5.782 8.961", "Si 1.975 1.942 10.322", "Si 1.935 3.868 11.683", "Si 3.859 0.025 13.045", "Si 3.859 1.952 14.407", "Si 5.783 5.808 15.770", "Si 5.781 0.036 17.132", "Si 7.406 0.008 7.677", "Si 0.055 1.934 8.961", "Si 1.975 5.791 10.322", "Si 1.935 0.019 11.683", "Si 3.859 3.875 13.045", "Si 3.859 5.802 14.408", "Si 5.783 1.959 15.770", "Si 5.781 3.886 17.133", "H 2.082 3.857 7.480", "H 4.118 3.859 6.303", "H 2.084 0.009 7.469", "H 4.127 0.008 6.303", "H 0.279 3.859 6.304", "H 5.935 3.858 7.466", "H 5.932 0.008 7.478", "H 0.270 0.008 6.303", "Si 3.855 3.892 18.495", "Si 3.852 5.820 19.855", "Si 5.777 1.976 21.222", "Si 5.773 3.907 22.579", "Si -0.001 0.057 23.946", "Si -0.010 1.992 25.297", "Si 1.923 5.841 26.682", "Si 1.911 0.093 28.013", "Si 3.846 3.913 29.402", "Si 3.855 0.044 18.493", "Si 3.853 1.969 19.858", "Si 5.776 5.828 21.216", "Si 5.774 0.051 22.584", "Si -0.003 3.914 23.939", "Si 0.001 5.834 25.312", "Si 1.914 2.004 26.651", "Si 1.919 3.908 28.040", "Si 3.830 0.101 29.368", "Si 0.006 3.892 18.496", "Si 0.004 5.820 19.857", "Si 1.928 1.975 21.222", "Si 1.927 3.903 22.583", "Si 3.850 0.058 23.950", "Si 3.851 1.989 25.308", "Si 5.775 5.838 26.674", "Si 5.775 7.765 28.035", "Si -0.003 3.917 29.413", "Si 0.006 0.043 18.495", "Si 0.004 1.969 19.859", "Si 1.928 5.826 21.220", "Si 1.926 0.053 22.585", "Si 3.851 3.911 23.946", "Si 3.847 5.834 25.315", "Si 5.775 1.993 26.675", "Si 5.774 3.918 28.042", "Si 0.004 0.079 29.398", "Si 3.790 5.877 30.703", "Si 5.783 2.009 32.194", "Si 5.719 4.073 33.380", "Si 0.038 -0.099 34.869", "Si 7.276 1.521 36.507", "Si 3.872 1.991 30.782", "Si 5.719 5.930 32.008", "Si 5.773 7.717 33.531", "Si 7.645 4.104 34.713", "Si 0.341 5.772 36.312", "Ni 5.657 1.403 38.110", "Ni 5.669 5.363 39.974", "Ni 7.090 2.978 39.932", "Ni 7.128 6.744 38.377", "Si 4.844 7.026 38.466", "Si 7.257 0.722 39.898", "Si 0.287 5.203 39.894", "Si 5.455 3.620 38.443", "Ni 5.703 1.480 41.608", "Ni 5.650 5.391 43.169", "Ni 7.080 2.970 43.212", "Ni 7.128 6.783 41.550", "Si 4.851 7.003 41.583", "Si 7.316 0.683 43.197", "Si 0.222 5.157 43.199", "Si 5.468 3.748 41.575", "Si 5.809 5.363 37.021", "Si 7.685 1.992 30.782", "Si 1.931 5.844 32.159", "Si 1.948 0.096 33.512", "Si 3.896 3.901 34.884", "Si 3.549 5.787 36.318", "Si 0.012 5.856 30.762", "Si 1.931 1.984 32.113", "Si 1.962 3.875 33.503", "Si 3.846 7.711 34.923", "Si 4.117 1.952 36.294", "Ni 1.909 5.369 38.028", "Ni 1.786 1.546 40.008", "Ni 3.206 6.784 39.969", "Ni 3.340 2.815 38.418", "Si 1.103 3.285 38.490", "Si 3.450 4.544 39.862", "Si 4.110 1.278 39.954", "Si 1.564 7.518 38.511", "Ni 1.851 5.324 41.590", "Ni 1.797 1.544 43.162", "Ni 3.231 6.814 43.204", "Ni 3.283 2.935 41.542", "Si 0.998 3.176 41.590", "Si 3.466 4.532 43.190", "Si 4.061 1.306 43.199", "Si 1.603 7.593 41.584", "Si 1.913 1.561 37.079", "Ni 1.841 5.352 44.816", "Ni 1.797 1.546 46.452", "Ni 3.227 6.825 46.423", "Ni 3.273 2.923 44.819", "Si 1.012 3.159 44.816", "Si 3.467 4.551 46.429", "Si 4.071 1.309 46.426", "Si 1.609 7.635 44.813", "Ni 1.843 5.344 48.040", "Ni 1.796 1.549 49.633", "Ni 3.225 6.829 49.642", "Ni 3.275 2.935 48.049", "Si 0.992 3.174 48.038", "Si 3.461 4.559 49.678", "Si 4.071 1.312 49.675", "Si 1.603 7.614 48.042", "Ni 1.846 5.352 51.273", "Ni 1.801 1.547 52.890", "Ni 3.231 6.826 52.890", "Ni 3.276 2.932 51.273", "Si 1.002 3.167 51.273", "Si 3.466 4.553 52.890", "Si 4.075 1.312 52.890", "Si 1.611 7.626 51.273", "Ni 5.687 1.501 44.805", "Ni 5.645 5.396 46.452", "Ni 7.076 2.975 46.412", "Ni 7.123 6.773 44.821", "Si 4.857 7.005 44.817", "Si 7.317 0.703 46.426", "Si 0.220 5.158 46.428", "Si 5.454 3.786 44.814", "Ni 5.695 1.495 48.036", "Ni 5.645 5.399 49.632", "Ni 7.073 2.979 49.645", "Ni 7.126 6.785 48.048", "Si 4.845 7.026 48.039", "Si 7.310 0.710 49.679", "Si 0.220 5.160 49.677", "Si 5.453 3.763 48.041", "Ni 5.695 1.502 51.273", "Ni 5.651 5.397 52.890", "Ni 7.080 2.977 52.890", "Ni 7.125 6.782 51.273", "Si 4.851 7.017 51.273", "Si 7.315 0.703 52.890", "Si 0.225 5.162 52.890", "Si 5.460 3.776 51.273", "O 7.071 2.816 35.537"]}, "notes_on_the_results": {"warnings": ["Inside NiSi, r²SCAN puts O 1.32 eV lower in place of Ni, so the main value from there isn't counted from its lowest site."]}, "run_times": ["r²SCAN relaxation in our DFT code, 44 runs (178 to 356 atoms): 174 to 688 s each on 16 vCPUs (AMD EPYC, Intel Xeon).", "search of the dopant's sites with the learned potential PET-MAD (178 atoms): 649 s on 16 vCPUs (Intel Xeon).", "r²SCAN single point in our DFT code, 24 runs (2 to 179 atoms): 3 to 891 s each on 16 vCPUs (AMD EPYC).", "HSE06 single point in our DFT code, 5 runs (178 to 179 atoms): 808 to 1,207 s each on 60 vCPUs (Intel Xeon).", "HSE06 single point in our DFT code, 5 runs (178 to 179 atoms): 417 to 489 s each on 32 vCPUs (AMD EPYC).", "r²SCAN relaxation in our DFT code, 3 runs (357 atoms): 405 to 479 s each on 32 vCPUs (AMD EPYC).", "r²SCAN single point in our DFT code, 4 runs (356 to 357 atoms): 265 to 455 s each on 32 vCPUs (AMD EPYC).", "r²SCAN band edges of a bulk crystal in our DFT code, 2 runs (2 atoms): 5 s each on 16 vCPUs (AMD EPYC).", "HSE06 band edges of a bulk crystal in our DFT code (2 atoms): 7 s on 16 vCPUs (AMD EPYC)."]}